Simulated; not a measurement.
{"series": "A film of a polar (Pca2₁) fluorite-type crystal (001), 8 cation planes thick, at the polar bulk's lattice, between W(110) electrodes, with 1/2 O added for each outermost cation at the top face", "what_changes": "the film", "about": "These values are gathered from the members' own records, and the series may have further members that aren't given here. A pair of members is compared in the methods that have both. The methods disagree on it if two put it in opposite orders, each by more than any stated margin, and it's otherwise too close to tell if one is within that margin. Signs are counted likewise. A percentage is null where the mean size is within the margin. Agreement between methods doesn't show that they're right.", "quantities": [{"quantity": "the electron barrier at the top electrode, with the polarisation pointing towards it, with HSE06's band edges, in eV", "methods_and_checks": ["Each is a shorted, periodic stack at 0 K, relaxed in r²SCAN+rVV10 in VASP from one domain, with interfaces that the learned potential PET-MAD proposed. The other methods are single points on that structure. The electrodes are strained onto the film, by amounts and in cells that can differ between members. An alloy is one ordered arrangement. A stack with an electrode of pure Fe, Co or Ni has collinear spin, and any other has no spin, even if it's magnetic. A barrier is the distance from the Fermi level to the film's band edge, extrapolated to its outermost cations along the straight line of the electrostatic potential at its middle's atoms, whose slope is the field. In a polar (001) fluorite that line is fitted with a tail from each face, which falls to 31% a plane, so its field is the one that the middle would have without the faces' distortions. The values with HSE06's edges are r²SCAN+rVV10's, moved by HSE06's shift of the edge in the film's bulk, so for one bulk their changes are r²SCAN+rVV10's own. These ideal interfaces miss our marks against measured ones, which are rough, oxidised and full of defects. Our 52 barriers with HSE06's edges are a mean of 0.6 eV (28%) off, counting three that we couldn't calculate as wholly wrong, and their changes between electrodes 0.47 eV (94%), with 71% of signs right. In GaN the Fermi level always came out too near the valence band, by up to 1.2 eV. In our own tests, HSE06 in the whole stack differed from its edges alone by a mean of 0.15 eV, and by up to 0.7 (25%). An electrode twice as thick moved two stacks' barriers by up to 0.07 eV (3%), and Quantum ESPRESSO matched VASP's PBEsol barriers to a mean of 0.01 eV (under 1%). Faces of nearly the same energy can have very different barriers, and the search can miss a lower one. Between HfO₂, Hf₀.₅Zr₀.₅O₂ and ZrO₂ on one electrode, beyond the usual shift between those films, 30% of the barriers differed by over 0.25 eV (14% of their mean), and the worst by 2.5 eV, which can reverse the change on switching. So such a difference may come from the face that was found, and not from the film or electrode."], "members": [{"member": "HfO₂", "note": "Its cell has 79 Å², with an electrode strained by up to 2%.", "HSE06's edges on r²SCAN+rVV10's line-up": 2.57}, {"member": "Hf₀.₅Zr₀.₅O₂", "note": "Its cell has 79 Å², with an electrode strained by up to 2%. It has doubts on the k-mesh.", "HSE06's edges on r²SCAN+rVV10's line-up": 1.89}, {"member": "ZrO₂", "note": "Its cell has 80 Å², with an electrode strained by up to 3%. The film is reconstructed at the face that the polarisation points towards, which can move a barrier by several tenths of an eV.", "HSE06's edges on r²SCAN+rVV10's line-up": 1.67}]}, {"quantity": "the electron barrier at the top electrode, with the polarisation pointing towards it, in eV", "methods_and_checks": ["Each is a shorted, periodic stack at 0 K, relaxed in r²SCAN+rVV10 in VASP from one domain, with interfaces that the learned potential PET-MAD proposed. The other methods are single points on that structure. The electrodes are strained onto the film, by amounts and in cells that can differ between members. An alloy is one ordered arrangement. A stack with an electrode of pure Fe, Co or Ni has collinear spin, and any other has no spin, even if it's magnetic. A barrier is the distance from the Fermi level to the film's band edge, extrapolated to its outermost cations along the straight line of the electrostatic potential at its middle's atoms, whose slope is the field. In a polar (001) fluorite that line is fitted with a tail from each face, which falls to 31% a plane, so its field is the one that the middle would have without the faces' distortions. These ideal interfaces miss our marks against measured ones, which are rough, oxidised and full of defects. Our 52 barriers with HSE06's edges are a mean of 0.6 eV (28%) off, counting three that we couldn't calculate as wholly wrong, and their changes between electrodes 0.47 eV (94%), with 71% of signs right. In GaN the Fermi level always came out too near the valence band, by up to 1.2 eV. In our own tests, HSE06 in the whole stack differed from its edges alone by a mean of 0.15 eV, and by up to 0.7 (25%). An electrode twice as thick moved two stacks' barriers by up to 0.07 eV (3%), and Quantum ESPRESSO matched VASP's PBEsol barriers to a mean of 0.01 eV (under 1%). Faces of nearly the same energy can have very different barriers, and the search can miss a lower one. Between HfO₂, Hf₀.₅Zr₀.₅O₂ and ZrO₂ on one electrode, beyond the usual shift between those films, 30% of the barriers differed by over 0.25 eV (14% of their mean), and the worst by 2.5 eV, which can reverse the change on switching. So such a difference may come from the face that was found, and not from the film or electrode."], "members": [{"member": "HfO₂", "note": "Its cell has 79 Å², with an electrode strained by up to 2%.", "r²SCAN+rVV10": 2.15, "PBEsol": 1.86, "LDA": 1.78, "RPBE": 1.99, "TASK": 2.63}, {"member": "Hf₀.₅Zr₀.₅O₂", "note": "Its cell has 79 Å², with an electrode strained by up to 2%. It has doubts on the k-mesh.", "r²SCAN+rVV10": 1.46, "PBEsol": 1.23, "LDA": 1.19, "RPBE": 1.3, "TASK": 1.78}, {"member": "ZrO₂", "note": "Its cell has 80 Å², with an electrode strained by up to 3%. The film is reconstructed at the face that the polarisation points towards, which can move a barrier by several tenths of an eV.", "r²SCAN+rVV10": 1.26, "PBEsol": 1.04, "LDA": 1.0, "RPBE": 1.09, "TASK": 1.55}], "agreement": {"margin": 0.05, "all methods": {"on_each_member's_sign": {"agree": 3, "disagree": 0}, "on_each_pair's_order": {"agree": 3, "disagree": 0}}, "PBEsol against r²SCAN+rVV10": {"on_each_member's_sign": {"agree": 3, "disagree": 0}, "on_each_pair's_order": {"agree": 3, "disagree": 0}, "mean_difference": -0.247, "mean_absolute_difference_as_percent_of_the_mean_size": 15.2, "mean_absolute_difference_in_changes_between_members_as_percent_of_their_mean_size": 7.9}, "LDA against r²SCAN+rVV10": {"on_each_member's_sign": {"agree": 3, "disagree": 0}, "on_each_pair's_order": {"agree": 3, "disagree": 0}, "mean_difference": -0.3, "mean_absolute_difference_as_percent_of_the_mean_size": 18.5, "mean_absolute_difference_in_changes_between_members_as_percent_of_their_mean_size": 12.4}, "RPBE against r²SCAN+rVV10": {"on_each_member's_sign": {"agree": 3, "disagree": 0}, "on_each_pair's_order": {"agree": 3, "disagree": 0}, "mean_difference": -0.163, "mean_absolute_difference_as_percent_of_the_mean_size": 10.1, "mean_absolute_difference_in_changes_between_members_as_percent_of_their_mean_size": 1.1}, "TASK against r²SCAN+rVV10": {"on_each_member's_sign": {"agree": 3, "disagree": 0}, "on_each_pair's_order": {"agree": 3, "disagree": 0}, "mean_difference": 0.363, "mean_absolute_difference_as_percent_of_the_mean_size": 22.4, "mean_absolute_difference_in_changes_between_members_as_percent_of_their_mean_size": 21.3}}}, {"quantity": "the electron barrier at the top electrode, with the polarisation pointing away from it, with HSE06's band edges, in eV", "methods_and_checks": ["Each is a shorted, periodic stack at 0 K, relaxed in r²SCAN+rVV10 in VASP from one domain, with interfaces that the learned potential PET-MAD proposed. The other methods are single points on that structure. The electrodes are strained onto the film, by amounts and in cells that can differ between members. An alloy is one ordered arrangement. A stack with an electrode of pure Fe, Co or Ni has collinear spin, and any other has no spin, even if it's magnetic. A barrier is the distance from the Fermi level to the film's band edge, extrapolated to its outermost cations along the straight line of the electrostatic potential at its middle's atoms, whose slope is the field. In a polar (001) fluorite that line is fitted with a tail from each face, which falls to 31% a plane, so its field is the one that the middle would have without the faces' distortions. The values with HSE06's edges are r²SCAN+rVV10's, moved by HSE06's shift of the edge in the film's bulk, so for one bulk their changes are r²SCAN+rVV10's own. These ideal interfaces miss our marks against measured ones, which are rough, oxidised and full of defects. Our 52 barriers with HSE06's edges are a mean of 0.6 eV (28%) off, counting three that we couldn't calculate as wholly wrong, and their changes between electrodes 0.47 eV (94%), with 71% of signs right. In GaN the Fermi level always came out too near the valence band, by up to 1.2 eV. In our own tests, HSE06 in the whole stack differed from its edges alone by a mean of 0.15 eV, and by up to 0.7 (25%). An electrode twice as thick moved two stacks' barriers by up to 0.07 eV (3%), and Quantum ESPRESSO matched VASP's PBEsol barriers to a mean of 0.01 eV (under 1%). Faces of nearly the same energy can have very different barriers, and the search can miss a lower one. Between HfO₂, Hf₀.₅Zr₀.₅O₂ and ZrO₂ on one electrode, beyond the usual shift between those films, 30% of the barriers differed by over 0.25 eV (14% of their mean), and the worst by 2.5 eV, which can reverse the change on switching. So such a difference may come from the face that was found, and not from the film or electrode."], "members": [{"member": "HfO₂", "note": "Its cell has 79 Å², with an electrode strained by up to 2%.", "HSE06's edges on r²SCAN+rVV10's line-up": 2.45}, {"member": "Hf₀.₅Zr₀.₅O₂", "note": "Its cell has 79 Å², with an electrode strained by up to 2%. It has doubts on the k-mesh.", "HSE06's edges on r²SCAN+rVV10's line-up": 2.07}, {"member": "ZrO₂", "note": "Its cell has 80 Å², with an electrode strained by up to 3%. The film is reconstructed at the face that the polarisation points towards, which can move a barrier by several tenths of an eV.", "HSE06's edges on r²SCAN+rVV10's line-up": 1.93}]}, {"quantity": "the electron barrier at the top electrode, with the polarisation pointing away from it, in eV", "methods_and_checks": ["Each is a shorted, periodic stack at 0 K, relaxed in r²SCAN+rVV10 in VASP from one domain, with interfaces that the learned potential PET-MAD proposed. The other methods are single points on that structure. The electrodes are strained onto the film, by amounts and in cells that can differ between members. An alloy is one ordered arrangement. A stack with an electrode of pure Fe, Co or Ni has collinear spin, and any other has no spin, even if it's magnetic. A barrier is the distance from the Fermi level to the film's band edge, extrapolated to its outermost cations along the straight line of the electrostatic potential at its middle's atoms, whose slope is the field. In a polar (001) fluorite that line is fitted with a tail from each face, which falls to 31% a plane, so its field is the one that the middle would have without the faces' distortions. These ideal interfaces miss our marks against measured ones, which are rough, oxidised and full of defects. Our 52 barriers with HSE06's edges are a mean of 0.6 eV (28%) off, counting three that we couldn't calculate as wholly wrong, and their changes between electrodes 0.47 eV (94%), with 71% of signs right. In GaN the Fermi level always came out too near the valence band, by up to 1.2 eV. In our own tests, HSE06 in the whole stack differed from its edges alone by a mean of 0.15 eV, and by up to 0.7 (25%). An electrode twice as thick moved two stacks' barriers by up to 0.07 eV (3%), and Quantum ESPRESSO matched VASP's PBEsol barriers to a mean of 0.01 eV (under 1%). Faces of nearly the same energy can have very different barriers, and the search can miss a lower one. Between HfO₂, Hf₀.₅Zr₀.₅O₂ and ZrO₂ on one electrode, beyond the usual shift between those films, 30% of the barriers differed by over 0.25 eV (14% of their mean), and the worst by 2.5 eV, which can reverse the change on switching. So such a difference may come from the face that was found, and not from the film or electrode."], "members": [{"member": "HfO₂", "note": "Its cell has 79 Å², with an electrode strained by up to 2%.", "r²SCAN+rVV10": 2.02, "PBEsol": 1.72, "LDA": 1.64, "RPBE": 1.85, "TASK": 2.54}, {"member": "Hf₀.₅Zr₀.₅O₂", "note": "Its cell has 79 Å², with an electrode strained by up to 2%. It has doubts on the k-mesh.", "r²SCAN+rVV10": 1.64, "PBEsol": 1.36, "LDA": 1.31, "RPBE": 1.42, "TASK": 2.0}, {"member": "ZrO₂", "note": "Its cell has 80 Å², with an electrode strained by up to 3%. The film is reconstructed at the face that the polarisation points towards, which can move a barrier by several tenths of an eV.", "r²SCAN+rVV10": 1.52, "PBEsol": 1.25, "LDA": 1.21, "RPBE": 1.3, "TASK": 1.83}], "agreement": {"margin": 0.05, "all methods": {"on_each_member's_sign": {"agree": 3, "disagree": 0}, "on_each_pair's_order": {"agree": 3, "disagree": 0}}, "PBEsol against r²SCAN+rVV10": {"on_each_member's_sign": {"agree": 3, "disagree": 0}, "on_each_pair's_order": {"agree": 3, "disagree": 0}, "mean_difference": -0.283, "mean_absolute_difference_as_percent_of_the_mean_size": 16.4, "mean_absolute_difference_in_changes_between_members_as_percent_of_their_mean_size": 6.0}, "LDA against r²SCAN+rVV10": {"on_each_member's_sign": {"agree": 3, "disagree": 0}, "on_each_pair's_order": {"agree": 3, "disagree": 0}, "mean_difference": -0.34, "mean_absolute_difference_as_percent_of_the_mean_size": 19.7, "mean_absolute_difference_in_changes_between_members_as_percent_of_their_mean_size": 14.0}, "RPBE against r²SCAN+rVV10": {"on_each_member's_sign": {"agree": 3, "disagree": 0}, "on_each_pair's_order": {"agree": 3, "disagree": 0}, "mean_difference": -0.203, "mean_absolute_difference_as_percent_of_the_mean_size": 11.8, "mean_absolute_difference_in_changes_between_members_as_percent_of_their_mean_size": 10.0}, "TASK against r²SCAN+rVV10": {"on_each_member's_sign": {"agree": 3, "disagree": 0}, "on_each_pair's_order": {"agree": 3, "disagree": 0}, "mean_difference": 0.397, "mean_absolute_difference_as_percent_of_the_mean_size": 23.0, "mean_absolute_difference_in_changes_between_members_as_percent_of_their_mean_size": 42.0}}}, {"quantity": "the upward polarisation in the film's middle, as a share of the bulk's at the same strain, after relaxing from the upward state", "methods_and_checks": ["Each is a shorted, periodic stack at 0 K, relaxed in r²SCAN+rVV10 in VASP from one domain, with interfaces that the learned potential PET-MAD proposed. The other methods are single points on that structure. The electrodes are strained onto the film, by amounts and in cells that can differ between members. An alloy is one ordered arrangement. A stack with an electrode of pure Fe, Co or Ni has collinear spin, and any other has no spin, even if it's magnetic. The barriers' changes on switching also miss our mark. Eight are a mean of 0.7 eV (130%) from measured ones, which is worse than guessing no change. SrRuO₃'s screening length on BaTiO₃ is 2.1 and 3.4 times two measured ones. An electrode twice as thick moved two stacks' changes by 0.05 eV (14 and 10%). Faces of nearly the same energy can have very different barriers, and the search can miss a lower one. Between HfO₂, Hf₀.₅Zr₀.₅O₂ and ZrO₂ on one electrode, beyond the usual shift between those films, 30% of the barriers differed by over 0.25 eV (14% of their mean), and the worst by 2.5 eV, which can reverse the change on switching. So such a difference may come from the face that was found, and not from the film or electrode."], "members": [{"member": "HfO₂", "note": "Its cell has 79 Å², with an electrode strained by up to 2%.", "r²SCAN+rVV10": 1.04}, {"member": "Hf₀.₅Zr₀.₅O₂", "note": "Its cell has 79 Å², with an electrode strained by up to 2%. It has doubts on the k-mesh.", "r²SCAN+rVV10": 0.99}, {"member": "ZrO₂", "note": "Its cell has 80 Å², with an electrode strained by up to 3%. The film is reconstructed at the face that the polarisation points towards, which can move a barrier by several tenths of an eV.", "r²SCAN+rVV10": 0.93}]}, {"quantity": "the downward polarisation in the film's middle, as a share of the bulk's at the same strain, after relaxing from the downward state", "methods_and_checks": ["Each is a shorted, periodic stack at 0 K, relaxed in r²SCAN+rVV10 in VASP from one domain, with interfaces that the learned potential PET-MAD proposed. The other methods are single points on that structure. The electrodes are strained onto the film, by amounts and in cells that can differ between members. An alloy is one ordered arrangement. A stack with an electrode of pure Fe, Co or Ni has collinear spin, and any other has no spin, even if it's magnetic. The barriers' changes on switching also miss our mark. Eight are a mean of 0.7 eV (130%) from measured ones, which is worse than guessing no change. SrRuO₃'s screening length on BaTiO₃ is 2.1 and 3.4 times two measured ones. An electrode twice as thick moved two stacks' changes by 0.05 eV (14 and 10%). Faces of nearly the same energy can have very different barriers, and the search can miss a lower one. Between HfO₂, Hf₀.₅Zr₀.₅O₂ and ZrO₂ on one electrode, beyond the usual shift between those films, 30% of the barriers differed by over 0.25 eV (14% of their mean), and the worst by 2.5 eV, which can reverse the change on switching. So such a difference may come from the face that was found, and not from the film or electrode."], "members": [{"member": "HfO₂", "note": "Its cell has 79 Å², with an electrode strained by up to 2%.", "r²SCAN+rVV10": 1.04}, {"member": "Hf₀.₅Zr₀.₅O₂", "note": "Its cell has 79 Å², with an electrode strained by up to 2%. It has doubts on the k-mesh.", "r²SCAN+rVV10": 1.06}, {"member": "ZrO₂", "note": "Its cell has 80 Å², with an electrode strained by up to 3%. The film is reconstructed at the face that the polarisation points towards, which can move a barrier by several tenths of an eV.", "r²SCAN+rVV10": 1.07}]}, {"quantity": "the top electrode's electron barrier with the polarisation pointing away from it, less that with it pointing towards it, in eV", "methods_and_checks": ["Each is a shorted, periodic stack at 0 K, relaxed in r²SCAN+rVV10 in VASP from one domain, with interfaces that the learned potential PET-MAD proposed. The other methods are single points on that structure. The electrodes are strained onto the film, by amounts and in cells that can differ between members. An alloy is one ordered arrangement. A stack with an electrode of pure Fe, Co or Ni has collinear spin, and any other has no spin, even if it's magnetic. A barrier is the distance from the Fermi level to the film's band edge, extrapolated to its outermost cations along the straight line of the electrostatic potential at its middle's atoms, whose slope is the field. In a polar (001) fluorite that line is fitted with a tail from each face, which falls to 31% a plane, so its field is the one that the middle would have without the faces' distortions. A cubic electrode on a perovskite starts from one registry in both polarities, and otherwise each polarity has its own lowest interfaces. A change in their bonding can outweigh the imperfect screening, and reverse the sign. The barriers' changes on switching also miss our mark. Eight are a mean of 0.7 eV (130%) from measured ones, which is worse than guessing no change. SrRuO₃'s screening length on BaTiO₃ is 2.1 and 3.4 times two measured ones. An electrode twice as thick moved two stacks' changes by 0.05 eV (14 and 10%). Faces of nearly the same energy can have very different barriers, and the search can miss a lower one. Between HfO₂, Hf₀.₅Zr₀.₅O₂ and ZrO₂ on one electrode, beyond the usual shift between those films, 30% of the barriers differed by over 0.25 eV (14% of their mean), and the worst by 2.5 eV, which can reverse the change on switching. So such a difference may come from the face that was found, and not from the film or electrode."], "members": [{"member": "HfO₂", "note": "Its cell has 79 Å², with an electrode strained by up to 2%.", "r²SCAN+rVV10": -0.12, "PBEsol": -0.14, "LDA": -0.14, "RPBE": -0.14, "TASK": -0.09}, {"member": "Hf₀.₅Zr₀.₅O₂", "note": "Its cell has 79 Å², with an electrode strained by up to 2%. It has doubts on the k-mesh.", "r²SCAN+rVV10": 0.18, "PBEsol": 0.13, "LDA": 0.12, "RPBE": 0.13, "TASK": 0.21}, {"member": "ZrO₂", "note": "Its cell has 80 Å², with an electrode strained by up to 3%. The film is reconstructed at the face that the polarisation points towards, which can move a barrier by several tenths of an eV.", "r²SCAN+rVV10": 0.26, "PBEsol": 0.21, "LDA": 0.22, "RPBE": 0.21, "TASK": 0.27}], "agreement": {"margin": 0.05, "all methods": {"on_each_member's_sign": {"agree": 3, "disagree": 0}, "on_each_pair's_order": {"agree": 3, "disagree": 0}}, "PBEsol against r²SCAN+rVV10": {"on_each_member's_sign": {"agree": 3, "disagree": 0}, "on_each_pair's_order": {"agree": 3, "disagree": 0}, "mean_difference": -0.04, "mean_absolute_difference_as_percent_of_the_mean_size": 21.4, "mean_absolute_difference_in_changes_between_members_as_percent_of_their_mean_size": 7.9}, "LDA against r²SCAN+rVV10": {"on_each_member's_sign": {"agree": 3, "disagree": 0}, "on_each_pair's_order": {"agree": 3, "disagree": 0}, "mean_difference": -0.04, "mean_absolute_difference_as_percent_of_the_mean_size": 21.4, "mean_absolute_difference_in_changes_between_members_as_percent_of_their_mean_size": 10.5}, "RPBE against r²SCAN+rVV10": {"on_each_member's_sign": {"agree": 3, "disagree": 0}, "on_each_pair's_order": {"agree": 3, "disagree": 0}, "mean_difference": -0.04, "mean_absolute_difference_as_percent_of_the_mean_size": 21.4, "mean_absolute_difference_in_changes_between_members_as_percent_of_their_mean_size": 7.9}, "TASK against r²SCAN+rVV10": {"on_each_member's_sign": {"agree": 3, "disagree": 0}, "on_each_pair's_order": {"agree": 3, "disagree": 0}, "mean_difference": 0.0233, "mean_absolute_difference_as_percent_of_the_mean_size": 12.5, "mean_absolute_difference_in_changes_between_members_as_percent_of_their_mean_size": 5.3}}}, {"quantity": "the top electrode's effective screening length, in Å", "methods_and_checks": ["Each is a shorted, periodic stack at 0 K, relaxed in r²SCAN+rVV10 in VASP from one domain, with interfaces that the learned potential PET-MAD proposed. The other methods are single points on that structure. The electrodes are strained onto the film, by amounts and in cells that can differ between members. An alloy is one ordered arrangement. A stack with an electrode of pure Fe, Co or Ni has collinear spin, and any other has no spin, even if it's magnetic. A barrier is the distance from the Fermi level to the film's band edge, extrapolated to its outermost cations along the straight line of the electrostatic potential at its middle's atoms, whose slope is the field. In a polar (001) fluorite that line is fitted with a tail from each face, which falls to 31% a plane, so its field is the one that the middle would have without the faces' distortions. The effective screening length is ε₀ times the barrier's change on switching, over the displacement field's. A cubic electrode on a perovskite starts from one registry in both polarities, and otherwise each polarity has its own lowest interfaces. A change in their bonding can outweigh the imperfect screening, and reverse the sign. The barriers' changes on switching also miss our mark. Eight are a mean of 0.7 eV (130%) from measured ones, which is worse than guessing no change. SrRuO₃'s screening length on BaTiO₃ is 2.1 and 3.4 times two measured ones. An electrode twice as thick moved two stacks' changes by 0.05 eV (14 and 10%). Faces of nearly the same energy can have very different barriers, and the search can miss a lower one. Between HfO₂, Hf₀.₅Zr₀.₅O₂ and ZrO₂ on one electrode, beyond the usual shift between those films, 30% of the barriers differed by over 0.25 eV (14% of their mean), and the worst by 2.5 eV, which can reverse the change on switching. So such a difference may come from the face that was found, and not from the film or electrode."], "members": [{"member": "HfO₂", "note": "Its cell has 79 Å², with an electrode strained by up to 2%.", "r²SCAN+rVV10": -0.009}, {"member": "Hf₀.₅Zr₀.₅O₂", "note": "Its cell has 79 Å², with an electrode strained by up to 2%. It has doubts on the k-mesh.", "r²SCAN+rVV10": 0.014}, {"member": "ZrO₂", "note": "Its cell has 80 Å², with an electrode strained by up to 3%. The film is reconstructed at the face that the polarisation points towards, which can move a barrier by several tenths of an eV.", "r²SCAN+rVV10": 0.021}]}, {"quantity": "the built-in voltage, as the top's electron barrier less the bottom's at no displacement field, in V", "methods_and_checks": ["Each is a shorted, periodic stack at 0 K, relaxed in r²SCAN+rVV10 in VASP from one domain, with interfaces that the learned potential PET-MAD proposed. The other methods are single points on that structure. The electrodes are strained onto the film, by amounts and in cells that can differ between members. An alloy is one ordered arrangement. A stack with an electrode of pure Fe, Co or Ni has collinear spin, and any other has no spin, even if it's magnetic. A barrier is the distance from the Fermi level to the film's band edge, extrapolated to its outermost cations along the straight line of the electrostatic potential at its middle's atoms, whose slope is the field. In a polar (001) fluorite that line is fitted with a tail from each face, which falls to 31% a plane, so its field is the one that the middle would have without the faces' distortions. The four built-in voltages that we checked against measurements were a mean of 1.3 V (about 190%) off, and two had the wrong sign. Faces of nearly the same energy can have very different barriers, and the search can miss a lower one. Between HfO₂, Hf₀.₅Zr₀.₅O₂ and ZrO₂ on one electrode, beyond the usual shift between those films, 30% of the barriers differed by over 0.25 eV (14% of their mean), and the worst by 2.5 eV, which can reverse the change on switching. So such a difference may come from the face that was found, and not from the film or electrode."], "members": [{"member": "HfO₂", "note": "Its cell has 79 Å², with an electrode strained by up to 2%.", "r²SCAN+rVV10": 0.0, "PBEsol": -0.01, "LDA": 0.0, "RPBE": -0.01, "TASK": 0.02}, {"member": "Hf₀.₅Zr₀.₅O₂", "note": "Its cell has 79 Å², with an electrode strained by up to 2%. It has doubts on the k-mesh.", "r²SCAN+rVV10": -0.2, "PBEsol": -0.19, "LDA": -0.19, "RPBE": -0.2, "TASK": -0.2}, {"member": "ZrO₂", "note": "Its cell has 80 Å², with an electrode strained by up to 3%. The film is reconstructed at the face that the polarisation points towards, which can move a barrier by several tenths of an eV.", "r²SCAN+rVV10": -0.33, "PBEsol": -0.31, "LDA": -0.3, "RPBE": -0.31, "TASK": -0.34}], "agreement": {"margin": 0.05, "all methods": {"on_each_member's_sign": {"agree": 2, "disagree": 0, "too_close_to_tell": 1}, "on_each_pair's_order": {"agree": 3, "disagree": 0}}, "PBEsol against r²SCAN+rVV10": {"on_each_member's_sign": {"agree": 2, "disagree": 0, "too_close_to_tell": 1}, "on_each_pair's_order": {"agree": 3, "disagree": 0}, "mean_difference": 0.00667, "mean_absolute_difference_as_percent_of_the_mean_size": 7.5, "mean_absolute_difference_in_changes_between_members_as_percent_of_their_mean_size": 9.1}, "LDA against r²SCAN+rVV10": {"on_each_member's_sign": {"agree": 2, "disagree": 0, "too_close_to_tell": 1}, "on_each_pair's_order": {"agree": 3, "disagree": 0}, "mean_difference": 0.0133, "mean_absolute_difference_as_percent_of_the_mean_size": 7.5, "mean_absolute_difference_in_changes_between_members_as_percent_of_their_mean_size": 9.1}, "RPBE against r²SCAN+rVV10": {"on_each_member's_sign": {"agree": 2, "disagree": 0, "too_close_to_tell": 1}, "on_each_pair's_order": {"agree": 3, "disagree": 0}, "mean_difference": 0.00333, "mean_absolute_difference_as_percent_of_the_mean_size": 5.7, "mean_absolute_difference_in_changes_between_members_as_percent_of_their_mean_size": 9.1}, "TASK against r²SCAN+rVV10": {"on_each_member's_sign": {"agree": 2, "disagree": 0, "too_close_to_tell": 1}, "on_each_pair's_order": {"agree": 3, "disagree": 0}, "mean_difference": 0.00333, "mean_absolute_difference_as_percent_of_the_mean_size": 5.7, "mean_absolute_difference_in_changes_between_members_as_percent_of_their_mean_size": 9.1}}}, {"quantity": "the energy polarised upwards less downwards, in J/m²", "methods_and_checks": ["Each is a shorted, periodic stack at 0 K, relaxed in r²SCAN+rVV10 in VASP from one domain, with interfaces that the learned potential PET-MAD proposed. The other methods are single points on that structure. The electrodes are strained onto the film, by amounts and in cells that can differ between members. An alloy is one ordered arrangement. A stack with an electrode of pure Fe, Co or Ni has collinear spin, and any other has no spin, even if it's magnetic. These energies have no measured values to be checked against. Faces of nearly the same energy can have very different barriers, and the search can miss a lower one. Between HfO₂, Hf₀.₅Zr₀.₅O₂ and ZrO₂ on one electrode, beyond the usual shift between those films, 30% of the barriers differed by over 0.25 eV (14% of their mean), and the worst by 2.5 eV, which can reverse the change on switching. So such a difference may come from the face that was found, and not from the film or electrode."], "members": [{"member": "HfO₂", "note": "Its cell has 79 Å², with an electrode strained by up to 2%.", "r²SCAN+rVV10": -0.04, "PBEsol": -0.06, "LDA": -0.09, "RPBE": 0.03}, {"member": "Hf₀.₅Zr₀.₅O₂", "note": "Its cell has 79 Å², with an electrode strained by up to 2%. It has doubts on the k-mesh.", "r²SCAN+rVV10": -0.07, "PBEsol": -0.08, "LDA": -0.12, "RPBE": 0.03}, {"member": "ZrO₂", "note": "Its cell has 80 Å², with an electrode strained by up to 3%. The film is reconstructed at the face that the polarisation points towards, which can move a barrier by several tenths of an eV.", "r²SCAN+rVV10": -0.08, "PBEsol": -0.06, "LDA": -0.08, "RPBE": 0.0}], "agreement": {"margin": 0.03, "all methods": {"on_each_member's_sign": {"agree": 0, "disagree": 0, "too_close_to_tell": 3}, "on_each_pair's_order": {"agree": 0, "disagree": 0, "too_close_to_tell": 3}}, "PBEsol against r²SCAN+rVV10": {"on_each_member's_sign": {"agree": 3, "disagree": 0}, "on_each_pair's_order": {"agree": 0, "disagree": 0, "too_close_to_tell": 3}, "mean_difference": -0.00333, "mean_absolute_difference_as_percent_of_the_mean_size": 26.3, "mean_absolute_difference_in_changes_between_members_as_percent_of_their_mean_size": null}, "LDA against r²SCAN+rVV10": {"on_each_member's_sign": {"agree": 3, "disagree": 0}, "on_each_pair's_order": {"agree": 0, "disagree": 0, "too_close_to_tell": 3}, "mean_difference": -0.0333, "mean_absolute_difference_as_percent_of_the_mean_size": 52.6, "mean_absolute_difference_in_changes_between_members_as_percent_of_their_mean_size": null}, "RPBE against r²SCAN+rVV10": {"on_each_member's_sign": {"agree": 0, "disagree": 0, "too_close_to_tell": 3}, "on_each_pair's_order": {"agree": 0, "disagree": 0, "too_close_to_tell": 3}, "mean_difference": 0.0833, "mean_absolute_difference_as_percent_of_the_mean_size": 131.6, "mean_absolute_difference_in_changes_between_members_as_percent_of_their_mean_size": null}}}, {"quantity": "the energy of the change, with the film polarised upwards, in eV for each atom or OH added, removed or replaced, against the gases' molecules", "methods_and_checks": ["Each is a shorted, periodic stack at 0 K, relaxed in r²SCAN+rVV10 in VASP from one domain, with interfaces that the learned potential PET-MAD proposed. The other methods are single points on that structure. The electrodes are strained onto the film, by amounts and in cells that can differ between members. An alloy is one ordered arrangement. A stack with an electrode of pure Fe, Co or Ni has collinear spin, and any other has no spin, even if it's magnetic. These energies have no measured values to be checked against. Faces of nearly the same energy can have very different barriers, and the search can miss a lower one. Between HfO₂, Hf₀.₅Zr₀.₅O₂ and ZrO₂ on one electrode, beyond the usual shift between those films, 30% of the barriers differed by over 0.25 eV (14% of their mean), and the worst by 2.5 eV, which can reverse the change on switching. So such a difference may come from the face that was found, and not from the film or electrode."], "members": [{"member": "HfO₂", "note": "Its cell has 79 Å², with an electrode strained by up to 2%.", "r²SCAN+rVV10": -4.3, "PBEsol": -4.01, "LDA": -4.51, "RPBE": -3.4}, {"member": "Hf₀.₅Zr₀.₅O₂", "note": "Its cell has 79 Å², with an electrode strained by up to 2%. It has doubts on the k-mesh.", "r²SCAN+rVV10": -4.29, "PBEsol": -4.01, "LDA": -4.5, "RPBE": -3.39}, {"member": "ZrO₂", "note": "Its cell has 80 Å², with an electrode strained by up to 3%. The film is reconstructed at the face that the polarisation points towards, which can move a barrier by several tenths of an eV.", "r²SCAN+rVV10": -4.32, "PBEsol": -4.04, "LDA": -4.52, "RPBE": -3.44}], "agreement": {"margin": 0.05, "all methods": {"on_each_member's_sign": {"agree": 3, "disagree": 0}, "on_each_pair's_order": {"agree": 0, "disagree": 0, "too_close_to_tell": 3}}, "PBEsol against r²SCAN+rVV10": {"on_each_member's_sign": {"agree": 3, "disagree": 0}, "on_each_pair's_order": {"agree": 0, "disagree": 0, "too_close_to_tell": 3}, "mean_difference": 0.283, "mean_absolute_difference_as_percent_of_the_mean_size": 6.6, "mean_absolute_difference_in_changes_between_members_as_percent_of_their_mean_size": null}, "LDA against r²SCAN+rVV10": {"on_each_member's_sign": {"agree": 3, "disagree": 0}, "on_each_pair's_order": {"agree": 0, "disagree": 0, "too_close_to_tell": 3}, "mean_difference": -0.207, "mean_absolute_difference_as_percent_of_the_mean_size": 4.8, "mean_absolute_difference_in_changes_between_members_as_percent_of_their_mean_size": null}, "RPBE against r²SCAN+rVV10": {"on_each_member's_sign": {"agree": 3, "disagree": 0}, "on_each_pair's_order": {"agree": 0, "disagree": 0, "too_close_to_tell": 3}, "mean_difference": 0.893, "mean_absolute_difference_as_percent_of_the_mean_size": 20.8, "mean_absolute_difference_in_changes_between_members_as_percent_of_their_mean_size": null}}}, {"quantity": "the energy of the change, with the film polarised downwards, in eV for each atom or OH added, removed or replaced, against the gases' molecules", "methods_and_checks": ["Each is a shorted, periodic stack at 0 K, relaxed in r²SCAN+rVV10 in VASP from one domain, with interfaces that the learned potential PET-MAD proposed. The other methods are single points on that structure. The electrodes are strained onto the film, by amounts and in cells that can differ between members. An alloy is one ordered arrangement. A stack with an electrode of pure Fe, Co or Ni has collinear spin, and any other has no spin, even if it's magnetic. These energies have no measured values to be checked against. Faces of nearly the same energy can have very different barriers, and the search can miss a lower one. Between HfO₂, Hf₀.₅Zr₀.₅O₂ and ZrO₂ on one electrode, beyond the usual shift between those films, 30% of the barriers differed by over 0.25 eV (14% of their mean), and the worst by 2.5 eV, which can reverse the change on switching. So such a difference may come from the face that was found, and not from the film or electrode."], "members": [{"member": "HfO₂", "note": "Its cell has 79 Å², with an electrode strained by up to 2%.", "r²SCAN+rVV10": -4.23, "PBEsol": -3.92, "LDA": -4.36, "RPBE": -3.46}, {"member": "Hf₀.₅Zr₀.₅O₂", "note": "Its cell has 79 Å², with an electrode strained by up to 2%. It has doubts on the k-mesh.", "r²SCAN+rVV10": -4.18, "PBEsol": -3.88, "LDA": -4.31, "RPBE": -3.44}, {"member": "ZrO₂", "note": "Its cell has 80 Å², with an electrode strained by up to 3%. The film is reconstructed at the face that the polarisation points towards, which can move a barrier by several tenths of an eV.", "r²SCAN+rVV10": -4.19, "PBEsol": -3.94, "LDA": -4.4, "RPBE": -3.43}], "agreement": {"margin": 0.05, "all methods": {"on_each_member's_sign": {"agree": 3, "disagree": 0}, "on_each_pair's_order": {"agree": 0, "disagree": 0, "too_close_to_tell": 3}}, "PBEsol against r²SCAN+rVV10": {"on_each_member's_sign": {"agree": 3, "disagree": 0}, "on_each_pair's_order": {"agree": 0, "disagree": 0, "too_close_to_tell": 3}, "mean_difference": 0.287, "mean_absolute_difference_as_percent_of_the_mean_size": 6.8, "mean_absolute_difference_in_changes_between_members_as_percent_of_their_mean_size": null}, "LDA against r²SCAN+rVV10": {"on_each_member's_sign": {"agree": 3, "disagree": 0}, "on_each_pair's_order": {"agree": 0, "disagree": 0, "too_close_to_tell": 3}, "mean_difference": -0.157, "mean_absolute_difference_as_percent_of_the_mean_size": 3.7, "mean_absolute_difference_in_changes_between_members_as_percent_of_their_mean_size": null}, "RPBE against r²SCAN+rVV10": {"on_each_member's_sign": {"agree": 3, "disagree": 0}, "on_each_pair's_order": {"agree": 0, "disagree": 0, "too_close_to_tell": 3}, "mean_difference": 0.757, "mean_absolute_difference_as_percent_of_the_mean_size": 18.0, "mean_absolute_difference_in_changes_between_members_as_percent_of_their_mean_size": null}}}]}